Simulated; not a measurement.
{"material": "amorphous Zn₇₁Sn₂₉ oxide", "family": "amorphous oxide semiconductors", "design": {"base": "Zn", "second": "Sn", "second_percent": 29, "third": null, "third_percent": 0, "fourth": null, "fourth_percent": 0}, "nominal_atomic_percent": {"O": 56.33, "Sn": 12.66, "Zn": 31.0}, "method": "The learned potential PET-MAD-S 1.6 cooled 6 melts of about 102 atoms (starting temperature 3100 to 3600 K) at 68 to 79 K/ps, with its pressure corrected to DFT's, to 45% of their starting temperature, and then to 300 K in a few ps. r²SCAN+rVV10 then relaxed each glass's atoms and volume at 0 K. Springs kept the hot anions from pairing. So fast a quench leaves more disorder than a real glass has, and the composition may really crystallise or unmix. VASP then calculated the cells in r²SCAN+rVV10 at one k-point, without spin. A cell counts as relaxed if no force is over 0.15 eV/Å. A learned potential proposes how the ions follow a strain or a field, and directions in which it slides are pinned. That can leave one cell's modulus a fifth too high. The moduli are Voigt's averages, an upper bound. Neighbours are counted within 1.32 times the cation's usual distance to its three nearest anions, and their means are over the cations. The mean bond length averages each kind of bond's median. The formation energy is from the elements' crystals and molecules, whose runs had their own cutoff and k-meshes, with no correction. The electrons' responses are plain r²SCAN's. ε∞ is from our DFT code, by perturbation theory on a 3×3×3 mesh, with the cells as VASP had relaxed them. The ions' part of κ is VASP's, with Born charges from a finite field at one k-point. The spectrum is VASP's, of independent electrons on a 3×3×3 mesh, with the empty bands raised by HSE06's shift. Tauc's line is fitted where α is 30,000 to 200,000 per cm, and no gap is given where it ends well below the cells' lowest transitions. The index is at 633 nm, from our DFT code's ε∞, with that spectrum's dispersion.", "check_against_measurements": {"summary": "Against measurements on dense films and bulk glasses of oxides and oxynitrides, this method's mean error, and its root-mean-square error in a change, were: density 1% low and 5% (45 cases); Young's modulus 18% low and 21% (29 cases); index 1% high and 3% (34 cases); dielectric constant κ 3% low and 37% (76 cases); Tauc gap 13% low and 23% (31 cases, and 1 with no value). Over amorphous materials of all sorts, they were 1% high and 2% for 50 bond lengths, and 1% high and 13% for 53 coordination numbers. No formation energy or thermal conductivity was compared. Those cases had ε∞ from VASP's finite field at one k-point, so the index and κ with our DFT code's ε∞ haven't been compared with measurements.", "properties": {"density": {"bar": "met", "least_change_taken_as_resolved": "12%"}, "Young's modulus": {"bar": "missed, with an error in a change of 21% (23% among films), against a bar of 11% and 64% for predicting no change", "least_change_taken_as_resolved": "26%"}, "refractive index": {"bar": "missed, with an error in a change of 4.1% among films, against a bar of 3.5% and 19% for predicting no change", "least_change_taken_as_resolved": "7%"}, "dielectric constant κ": {"bar": "missed, with an error in a change of 37% (45% among films), against a bar of 15% and 90% for predicting no change", "least_change_taken_as_resolved": "57%"}, "mean bond length": {"bar": "missed, with an error in a change of 2.7% among films, against a bar of 2% and 22% for predicting no change", "least_change_taken_as_resolved": "4%"}, "mean coordination number": {"bar": "missed, with an error in a change of 13% (15% among films), against a bar of 10% and 69% for predicting no change", "least_change_taken_as_resolved": "17%"}}}, "density_g_per_cm3": {"mean": 6.099, "standard_error": 0.015, "cells": 6}, "youngs_modulus_gpa": {"mean": 108.932, "standard_error": 3.065, "cells": 6}, "refractive_index": {"mean": 2.15, "standard_error": 0.008, "cells": 4}, "static_dielectric_constant": {"mean": 14.63, "standard_error": 0.475, "cells": 4}, "mean_coordination": {"mean": 4.75, "standard_error": 0.027, "cells": 6}, "mean_bond_length_angstrom": {"mean": 2.021, "standard_error": 0.003, "cells": 6}, "formation_energy_ev_per_atom": {"mean": -1.643, "standard_error": 0.007, "cells": 6}, "reuss_lower_bound_on_youngs_modulus_gpa": 99.222, "neighbours": {"O": {"Sn": {"number": 1.289, "median_distance_angstrom": 2.069}, "Zn": {"number": 2.39, "median_distance_angstrom": 1.995}}, "Sn": {"O": {"number": 5.718, "median_distance_angstrom": 2.069}}, "Zn": {"O": {"number": 4.353, "median_distance_angstrom": 1.995}}}, "notes_on_the_results": {"remarks": ["HSE06's highest filled and lowest empty levels at Γ, which may be a defect's, lie 2.06, 2.43, 2.33, 2.28 eV apart in the cells. It puts the six levels on each side of the gap 1.22 eV further apart, on average, than r²SCAN does.", "No Tauc gap is given, since the fitted line ends below the cells' lowest transitions.", "The cells' own indices are 2.172, 2.139, 2.138, 2.152, and those cells' mean density is 6.083 g/cm³."]}, "run_times": ["r²SCAN response to a field in our DFT code, 4 runs (101 to 103 atoms): 29 to 37 s each on one H100."]}